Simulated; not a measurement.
{"material": "amorphous Hf₇₀Sc₁₈Al₁₂ oxynitride with 50% N", "nominal_atomic_percent": {"Al": 4.84, "Hf": 28.23, "N": 29.84, "O": 29.84, "Sc": 7.26}, "how_its_cells_were_made": "The learned potential PET-MAD-S 1.6 cooled 6 melts of about 101 atoms (starting temperature 4400 to 4500 K) at 96 to 290 K/ps, with its pressure corrected to DFT's, to 45% of their starting temperature, and then to 300 K in a few ps. VASP, in r²SCAN+rVV10 without spin, then relaxed each glass's atoms and volume at 0 K. Springs kept the hot anions from pairing. So fast a quench leaves more disorder than a real glass has, and the composition may really crystallise or unmix.", "cells": 6, "density": {"method": "The volume that VASP's r²SCAN+rVV10 gave after the learned potential's quench.", "known_error": "It was 4% from the measured density (root mean square) in 45 oxide glasses and dense films.", "g_per_cm3": 8.45}, "thermal_conductivity": {"method": "Calculated by the harmonic theory of Allen and Feldman, in r²SCAN+rVV10 without spin, by our plane-wave PAW DFT code. That relaxed each cell's atoms again at its volume, to 0.003 eV/Å, and found its force constants by perturbation theory, at 500 eV and Γ. They were interpolated to 4×4×4 wavevectors, with the long-ranged forces of the Born charges. A mode's diffusivity sums its couplings to the others by the heat flux, and we gave that sum's delta function a Gaussian's standard deviation of 1.1 to 1.2 meV, which is four spacings of the lower half of the modes. The modes have Bose–Einstein statistics, and the structure is frozen at every temperature. Anharmonicity, the long free paths of sound waves, any electrons' heat and a film's interfaces are left out.", "known_error": "It usually reads low, and it failed its check on films. For about 55 bulk oxide glasses at room temperature, it gave a median 0.8 of the measured value, and 0.65 to 1.1 for eight in ten. About a quarter of those were measured as diffusivities, which we multiplied by our own heat capacities. For 19 oxide and nitride films the median was 0.8 too, but that range was 0.5 to 1.6, and it predicted the changes between one laboratory's films no better than assuming none. In–Zn and In–Ga–Zn oxides read 0.45 to 0.75, and no oxide of Hf or Zr could be checked. Other temperatures are nearly unchecked, and the cold values can be much lower still, as Si₃N₄'s was at 100 K.", "numerical_tests": "In tests on three to fourteen oxide cells each, other k-points, a higher cutoff or HSE06 moved the value at 300 K by under 2%. Twice the atoms moved Al₂O₃'s by 2%, and SiO₂'s by −1 ± 8%. VASP's force constants, with our own sum, agreed within 3% in two cells.", "at_300_k_w_per_m_k": 0.803, "its_standard_error_over_the_cells": 0.01, "by_cell_at_300_k_w_per_m_k": {"1": 0.786, "2": 0.806, "3": 0.853, "4": 0.792, "5": 0.769, "6": 0.813}, "thermal_diffusivity_at_300_k_mm2_per_s": 0.327, "by_temperature_w_per_m_k": {"100 K": 0.385, "150 K": 0.534, "200 K": 0.651, "250 K": 0.739, "300 K": 0.803, "400 K": 0.885, "500 K": 0.931, "600 K": 0.958}}, "minimum_thermal_conductivity": {"method": "Cahill and Pohl's formula, for comparison, with the speeds of sound from Voigt's averages of VASP's r²SCAN+rVV10 elastic constants. For those a learned potential proposed how the ions follow a strain.", "known_error": "For about 75 oxides and nitrides, the value at 300 K was a median 1.0 times the measured one, and 0.7 to 1.6 for eight in ten. Such cells' Young's moduli average about a fifth under the measured ones, so the speeds are probably a tenth low.", "longitudinal_and_transverse_speeds_km_per_s": [5.23, 2.7], "at_300_k_w_per_m_k": 0.97, "at_high_temperature_w_per_m_k": 1.1}, "thermodynamics": {"method": "Our harmonic sums over the same r²SCAN+rVV10 modes of our DFT code, at constant volume.", "known_error": "They weren't checked against measurements. They leave out anharmonicity, expansion, the glass transition and the configurational entropy.", "heat_capacity_j_per_g_k": {"100 K": 0.12, "150 K": 0.179, "200 K": 0.227, "250 K": 0.263, "300 K": 0.29, "400 K": 0.325, "500 K": 0.345, "600 K": 0.358}, "vibrational_entropy_at_300_k_j_per_k_and_mole_of_atoms": 19.6, "zero_point_energy_mev_per_atom": 70.2}, "vibrations": {"method": "Our sums over the same harmonic r²SCAN+rVV10 modes and Allen–Feldman diffusivities of our DFT code, with the cells pooled. A participation ratio is 1 where all atoms share a mode's energy equally.", "known_error": "They weren't checked against measurements. In four cells of various glasses, VASP's wavenumbers agreed within about 5 cm⁻¹ (root mean square). So small a cell describes the lowest band poorly, and overstates a localised mode's participation ratio.", "columns": ["per cent of the modes", "their mean diffusivity in mm²/s", "per cent of the conductivity at 300 K", "their mean participation ratio at Γ", "per cent of the infrared intensity at Γ, by the Born charges of every cell"], "by_wavenumber_per_cm": {"0 to 50": [1.6, 0.894, 5.8, 0.15, 0.2], "50 to 100": [7.9, 0.47, 15.1, 0.23, 0.8], "100 to 150": [10.7, 0.362, 15.4, 0.24, 1.7], "150 to 200": [8.7, 0.308, 10.4, 0.29, 2.8], "200 to 250": [7.0, 0.255, 6.6, 0.31, 5.0], "250 to 300": [6.4, 0.247, 5.6, 0.29, 9.2], "300 to 350": [6.4, 0.276, 5.9, 0.3, 12.2], "350 to 400": [6.8, 0.315, 6.8, 0.33, 12.8], "400 to 450": [6.8, 0.324, 6.4, 0.33, 11.9], "450 to 500": [7.0, 0.309, 5.8, 0.31, 11.7], "500 to 550": [6.4, 0.299, 4.8, 0.3, 9.0], "550 to 600": [5.7, 0.283, 3.7, 0.28, 7.7], "600 to 650": [4.4, 0.285, 2.6, 0.27, 5.1], "650 to 700": [4.0, 0.28, 2.1, 0.28, 3.0], "700 to 750": [4.1, 0.264, 1.8, 0.23, 2.6], "750 to 800": [3.3, 0.2, 1.0, 0.16, 2.0], "800 to 850": [2.0, 0.123, 0.3, 0.09, 1.4], "850 to 900": [0.7, 0.064, 0.1, 0.05, 0.6], "900 to 950": [0.2, 0.025, 0.0, 0.02, 0.2]}}, "dielectric_response": {"method": "Perturbation theory in r²SCAN+rVV10 by our DFT code, on a shifted 2×2×2 mesh, with the ions' part from the harmonic modes at Γ. One soft mode can dominate that part in a cell, so these are medians over every cell.", "known_error": "These weren't themselves checked against measurements. In 356 oxide cells both constants were a median 2% above those of a method in VASP, whose static constant erred by about 25% against measured oxides. That one was 1.6 to 1.8 times too high for five of nine films with much La or Zr, and only 0.4 to 0.6 of the four highest measured constants, those of Nb₂O₅, SrTa₂O₆, LaLuO₃ and a bismuth borate.", "electronic_dielectric_constant": 5.78, "static_dielectric_constant": 25.6, "mean_born_charges_e": {"Al": 2.92, "Hf": 4.8, "N": -3.27, "O": -2.66, "Sc": 3.81}}, "notes_on_the_results": {"remarks": ["1 of the 6 melts showed Bragg peaks at first, and ended amorphous only when cooled again, faster."]}, "run_times": ["r²SCAN+rVV10 relaxation, perturbation theory with a field and Allen–Feldman sums in our DFT code, 6 runs (99 to 104 atoms): 775 to 950 s each on 16 vCPUs (AMD EPYC)."]}